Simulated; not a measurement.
{"material": "Al₃Sc(111) on Ti₅Si₃(10−10) (Mn₅Si₃ structure)", "family": "metal films on silicides and a germanide", "design": {"metal": "Al3Sc(111)", "substrate": "Ti5Si3(10-10)"}, "interface": "Al₃Sc(111) on Ti₅Si₃(10−10) (Mn₅Si₃ structure)", "metal_structure": "L1₂", "model": "A clean film on a clean face, at 0 K. It is strained to a common cell with at least six of its atoms to a layer, and never to a smaller one or a multiple of that, even where the two lattices match, so it usually meets the face at many different sites. The work of adhesion is the work to part them, or twice the metal's surface energy if that is less. The contact angle follows from it by the Young–Dupré equation.", "method": "r²SCAN+rVV10 with PAW at 450 eV, in the DFT code. The learned potential PET-MAD searched for the face's reconstruction and the film's placing, and DFT relaxed the lowest that it found, with the ceramic's lower half held and the film's outer layers rigid. There is no dipole correction. Each material's crystal and surface energy, and an insulator's band edges, were calculated once beforehand, and aren't among this design's timed runs.", "check_against_measurements": {"summary": "No measurement of wetting was found for these crystals, so the values are unchecked. On insulating oxides and halides, the same method's changes were 0.73 J/m² off, against 0.84 for predicting none.", "properties": {}}, "warnings": ["To fit the cell, the film is strained by over 7% in one direction, far more than a thick film would hold. The work to part is that strained film's, while the metal's surface energy, which sets the contact angle and caps the work of adhesion, is the unstrained one.", "The film is perfectly ordered, and none of its elements is let gather at a face. Its contact angle is only formal."], "work_of_adhesion_J_per_m2": 2.71, "work_to_part_J_per_m2": 2.71, "work_to_part_before_sides_relax_J_per_m2": 3.32, "work_to_part_by_PET_MAD_J_per_m2": 2.42, "given_back_as_sides_relax_J_per_m2": {"film": 0.47, "ceramic": 0.14}, "contact_angle_degrees": 36, "metal_surface_energy_J_per_m2": 1.5, "ceramic_surface_energy_mean_of_both_faces_J_per_m2": 2.5, "first_layer_above_highest_ceramic_atom_angstrom": 1.92, "first_layer_to_nearest_ceramic_atom": {"Al–Si": {"least_angstrom": 2.44, "mean_angstrom": 2.65, "film_atoms": 12, "film_atoms_near_the_least": 10, "near_means_within_angstrom": 0.35}, "Al–Ti": {"least_angstrom": 2.65, "mean_angstrom": 2.83, "film_atoms": 12, "film_atoms_near_the_least": 10, "near_means_within_angstrom": 0.35}, "Sc–Si": {"least_angstrom": 2.65, "mean_angstrom": 2.83, "film_atoms": 4, "film_atoms_near_the_least": 3, "near_means_within_angstrom": 0.35}, "Sc–Ti": {"least_angstrom": 2.83, "mean_angstrom": 3.04, "film_atoms": 4, "film_atoms_near_the_least": 3, "near_means_within_angstrom": 0.35}}, "in_the_top_angstrom_of_a_cell_of_the_bare_face": "2 Si and 4 Ti", "area_angstrom2": 113.7, "film_principal_strains": [0.0947, -0.0991], "angle_as_laid_between_film_shortest_in_plane_bond_and_face_shortest_repeat_degrees": 20.0, "k_mesh": [3, 2, 1], "crystals": ["Ti₅Si₃ is indexed in P63/mcm, with a = 7.432 Å, c = 5.100 Å, as DFT relaxed it. It started from the Crystallography Open Database's entry 1541130, which PET-MAD relaxed first.", "Al₃Sc is indexed in Pm-3m, with a = 4.079 Å, as DFT relaxed it. It started from the Materials Project's entry mp-2121, which PET-MAD relaxed first."], "structure_relaxed_by_PET_MAD": {"cell_angstrom": [[-7.432, 5.1, 0.0], [-7.432, -10.201, 0.0], [0.0, 0.0, 31.689]], "elements": ["Si", "Si", "Si", "Si", "Si", "Si", "Ti", "Ti", "Ti", "Ti", "Ti", "Ti", "Ti", "Ti", "Ti", "Ti", "Ti", "Ti", "Si", "Si", "Si", "Ti", "Ti", "Ti", "Ti", "Ti", "Ti", "Si", "Si", "Si", "Ti", "Ti", "Ti", "Ti", "Ti", "Ti", "Ti", "Ti", "Ti", "Ti", "Ti", "Ti", "Si", "Si", "Si", "Si", "Si", "Si", "Si", "Si", "Si", "Si", "Si", "Si", "Ti", "Ti", "Ti", "Ti", "Ti", "Ti", "Ti", "Ti", "Ti", "Ti", "Ti", "Ti", "Si", "Si", "Si", "Ti", "Ti", "Ti", "Ti", "Ti", "Ti", "Si", "Si", "Si", "Ti", "Ti", "Ti", "Ti", "Ti", "Ti", "Ti", "Ti", "Ti", "Ti", "Ti", "Ti", "Si", "Si", "Si", "Si", "Si", "Si", "Al", "Al", "Al", "Al", "Al", "Al", "Al", "Al", "Al", "Al", "Al", "Al", "Sc", "Sc", "Sc", "Sc", "Al", "Al", "Al", "Al", "Al", "Al", "Al", "Al", "Al", "Al", "Al", "Al", "Sc", "Sc", "Sc", "Sc", "Al", "Al", "Al", "Al", "Al", "Al", "Al", "Al", "Al", "Al", "Al", "Al", "Sc", "Sc", "Sc", "Sc", "Al", "Al", "Al", "Al", "Al", "Al", "Al", "Al", "Al", "Al", "Al", "Al", "Sc", "Sc", "Sc", "Sc"], "positions_angstrom": [[-13.401, -3.827, 5.5], [-5.969, 1.273, 5.5], [-5.969, -3.827, 5.5], [-8.896, -1.276, 5.5], [-8.896, -6.376, 5.5], [-1.464, -1.276, 5.5], [-11.148, -5.102, 5.896], [-3.716, -0.001, 5.896], [-11.148, -0.001, 5.896], [-11.15, -2.551, 5.88], [-3.718, 2.549, 5.88], [-3.718, -2.551, 5.88], [-6.492, -6.379, 6.388], [-6.492, 3.821, 6.388], [-6.492, -1.279, 6.388], [-8.374, -3.824, 6.388], [-8.374, -8.924, 6.388], [-8.374, 1.277, 6.388], [-11.969, -1.28, 8.013], [-11.969, -6.38, 8.013], [-4.537, -1.28, 8.013], [-13.01, -3.828, 8.05], [-5.578, 1.273, 8.05], [-5.578, -3.828, 8.05], [-9.289, -1.273, 8.05], [-9.289, -6.374, 8.05], [-1.857, -1.273, 8.05], [-10.329, -3.822, 8.013], [-2.897, 1.278, 8.013], [-2.897, -3.822, 8.013], [-8.357, -3.824, 9.636], [-8.357, -8.924, 9.636], [-8.357, 1.276, 9.636], [-6.508, -6.376, 9.636], [-6.508, 3.825, 9.636], [-6.508, -1.275, 9.636], [-11.148, -5.1, 10.157], [-3.716, -0.0, 10.157], [-3.716, -5.1, 10.157], [-11.148, -2.55, 10.16], [-3.716, 2.55, 10.16], [-3.716, -2.55, 10.16], [-8.889, -1.275, 10.553], [-8.889, -6.375, 10.553], [-1.457, -1.275, 10.553], [-13.406, -3.825, 10.553], [-5.974, 1.275, 10.553], [-5.974, -3.825, 10.553], [-9.69, -3.83, 11.937], [-2.262, 1.271, 11.937], [-9.691, 1.283, 11.934], [-5.161, -6.383, 11.938], [-12.601, -6.368, 11.94], [-5.167, -1.276, 11.918], [-7.42, -5.099, 12.326], [-0.002, 0.0, 12.362], [-7.433, 0.008, 12.31], [-7.43, -2.545, 12.327], [-7.426, -7.656, 12.343], [-7.444, 2.564, 12.346], [-10.202, -1.272, 12.879], [-10.214, -6.396, 12.899], [-2.796, -1.27, 12.922], [-12.071, -3.829, 12.876], [-4.666, 1.275, 12.835], [-4.637, -3.825, 12.837], [-8.183, -1.237, 14.484], [-8.184, -6.377, 14.488], [-8.219, 3.82, 14.573], [-9.278, -3.803, 14.456], [-1.832, 1.266, 14.458], [-9.292, 1.305, 14.466], [-5.517, -6.371, 14.461], [-12.971, -6.377, 14.469], [-5.517, -1.274, 14.416], [-6.611, -8.931, 14.522], [-6.664, 1.245, 14.467], [-6.592, -3.82, 14.463], [-12.106, -3.785, 16.174], [-4.556, 1.323, 15.79], [-4.503, -3.689, 15.98], [-10.122, -1.174, 16.136], [-10.078, -6.22, 16.167], [-2.575, -1.135, 16.507], [-7.402, -5.07, 16.632], [-0.012, -0.025, 16.75], [-7.397, -0.04, 16.744], [-7.345, -2.553, 16.625], [-7.297, -7.601, 16.685], [-7.192, 2.488, 16.727], [-5.071, -6.1, 16.932], [-12.469, -6.356, 16.936], [-5.083, -1.16, 16.892], [-9.643, -3.685, 16.94], [-2.292, 1.499, 16.903], [-9.55, 1.382, 16.94], [-13.805, -1.212, 19.163], [-8.938, -1.56, 18.653], [-18.602, -7.0, 18.954], [-13.32, -6.805, 19.214], [-13.175, 1.278, 18.435], [-15.066, -9.233, 19.22], [-16.672, -4.384, 19.162], [-11.138, -5.112, 18.771], [-11.374, -2.486, 18.529], [-6.452, -1.442, 19.1], [-15.919, -6.768, 18.916], [-9.057, -6.901, 18.675], [-8.4, -4.236, 19.295], [-10.709, 0.378, 19.113], [-12.091, -9.31, 18.84], [-13.824, -4.053, 19.178], [-9.833, -5.198, 21.5], [-11.707, -0.095, 21.632], [-13.523, -10.23, 21.441], [-15.367, -5.16, 21.443], [-7.946, -2.596, 21.492], [-17.288, -7.788, 21.312], [-11.731, -7.794, 21.414], [-13.538, -2.66, 21.57], [-7.041, -5.164, 21.538], [-8.93, -0.108, 21.406], [-10.754, -10.309, 21.36], [-12.571, -5.21, 21.411], [-10.745, -2.622, 21.333], [-5.189, -2.633, 21.389], [-14.528, -7.719, 21.567], [-8.913, -7.736, 21.466], [-6.672, -3.539, 23.834], [-15.962, -8.639, 23.834], [-10.388, -8.639, 23.834], [-12.246, -3.539, 23.834], [-8.53, -6.089, 23.834], [-10.388, -0.988, 23.834], [-12.246, -11.189, 23.834], [-14.104, -6.089, 23.834], [-9.459, -3.538, 23.834], [-11.317, 1.562, 23.834], [-13.175, -8.639, 23.834], [-15.033, -3.538, 23.834], [-13.175, -0.988, 23.834], [-7.601, -0.988, 23.834], [-16.891, -6.089, 23.834], [-11.317, -6.089, 23.834], [-14.723, -1.838, 26.189], [-9.149, -1.838, 26.189], [-18.439, -6.939, 26.189], [-12.865, -6.939, 26.189], [-12.865, 0.712, 26.189], [-14.723, -9.489, 26.189], [-16.581, -4.389, 26.189], [-11.007, -4.389, 26.189], [-11.936, -1.838, 26.189], [-6.362, -1.838, 26.189], [-15.652, -6.939, 26.189], [-10.078, -6.939, 26.189], [-8.22, -4.389, 26.189], [-10.078, 0.712, 26.189], [-11.936, -9.489, 26.189], [-13.794, -4.389, 26.189]]}, "structure_relaxed_by_DFT": {"cell_angstrom": [[-7.432, 5.1, 0.0], [-7.432, -10.201, 0.0], [0.0, 0.0, 31.689]], "elements": ["Si", "Si", "Si", "Si", "Si", "Si", "Ti", "Ti", "Ti", "Ti", "Ti", "Ti", "Ti", "Ti", "Ti", "Ti", "Ti", "Ti", "Si", "Si", "Si", "Ti", "Ti", "Ti", "Ti", "Ti", "Ti", "Si", "Si", "Si", "Ti", "Ti", "Ti", "Ti", "Ti", "Ti", "Ti", "Ti", "Ti", "Ti", "Ti", "Ti", "Si", "Si", "Si", "Si", "Si", "Si", "Si", "Si", "Si", "Si", "Si", "Si", "Ti", "Ti", "Ti", "Ti", "Ti", "Ti", "Ti", "Ti", "Ti", "Ti", "Ti", "Ti", "Si", "Si", "Si", "Ti", "Ti", "Ti", "Ti", "Ti", "Ti", "Si", "Si", "Si", "Ti", "Ti", "Ti", "Ti", "Ti", "Ti", "Ti", "Ti", "Ti", "Ti", "Ti", "Ti", "Si", "Si", "Si", "Si", "Si", "Si", "Al", "Al", "Al", "Al", "Al", "Al", "Al", "Al", "Al", "Al", "Al", "Al", "Sc", "Sc", "Sc", "Sc", "Al", "Al", "Al", "Al", "Al", "Al", "Al", "Al", "Al", "Al", "Al", "Al", "Sc", "Sc", "Sc", "Sc", "Al", "Al", "Al", "Al", "Al", "Al", "Al", "Al", "Al", "Al", "Al", "Al", "Sc", "Sc", "Sc", "Sc", "Al", "Al", "Al", "Al", "Al", "Al", "Al", "Al", "Al", "Al", "Al", "Al", "Sc", "Sc", "Sc", "Sc"], "positions_angstrom": [[-13.401, -3.827, 5.5], [-5.969, 1.273, 5.5], [-5.969, -3.827, 5.5], [-8.896, -1.276, 5.5], [-8.896, -6.376, 5.5], [-1.464, -1.276, 5.5], [-11.148, -5.102, 5.896], [-3.716, -0.001, 5.896], [-11.148, -0.001, 5.896], [-11.15, -2.551, 5.88], [-3.718, 2.549, 5.88], [-3.718, -2.551, 5.88], [-6.492, -6.379, 6.388], [-6.492, 3.821, 6.388], [-6.492, -1.279, 6.388], [-8.374, -3.824, 6.388], [-8.374, -8.924, 6.388], [-8.374, 1.277, 6.388], [-11.969, -1.28, 8.013], [-11.969, -6.38, 8.013], [-4.537, -1.28, 8.013], [-13.01, -3.828, 8.05], [-5.578, 1.273, 8.05], [-5.578, -3.828, 8.05], [-9.289, -1.273, 8.05], [-9.289, -6.374, 8.05], [-1.857, -1.273, 8.05], [-10.329, -3.822, 8.013], [-2.897, 1.278, 8.013], [-2.897, -3.822, 8.013], [-8.357, -3.824, 9.636], [-8.357, -8.924, 9.636], [-8.357, 1.276, 9.636], [-6.508, -6.376, 9.636], [-6.508, 3.825, 9.636], [-6.508, -1.275, 9.636], [-11.148, -5.1, 10.157], [-3.716, -0.0, 10.157], [-3.716, -5.1, 10.157], [-11.148, -2.55, 10.16], [-3.716, 2.55, 10.16], [-3.716, -2.55, 10.16], [-8.889, -1.275, 10.553], [-8.889, -6.375, 10.553], [-1.457, -1.275, 10.553], [-13.406, -3.825, 10.553], [-5.974, 1.275, 10.553], [-5.974, -3.825, 10.553], [-9.693, -3.828, 11.931], [-2.271, 1.265, 11.939], [-9.692, 1.279, 11.943], [-5.163, -6.383, 11.935], [-12.607, -6.372, 11.933], [-5.167, -1.272, 11.916], [-7.424, -5.094, 12.32], [-0.006, 0.001, 12.355], [-7.435, 0.006, 12.309], [-7.433, -2.542, 12.33], [-7.435, -7.654, 12.32], [-7.446, 2.56, 12.341], [-10.208, -1.275, 12.872], [-10.222, -6.381, 12.868], [-2.794, -1.276, 12.903], [-12.074, -3.828, 12.86], [-4.673, 1.28, 12.842], [-4.639, -3.824, 12.823], [-8.202, -1.218, 14.488], [-8.208, -6.387, 14.458], [-8.227, 3.802, 14.542], [-9.271, -3.806, 14.423], [-1.855, 1.283, 14.443], [-9.318, 1.306, 14.476], [-5.527, -6.354, 14.452], [-12.974, -6.371, 14.445], [-5.539, -1.279, 14.404], [-6.623, -8.884, 14.489], [-6.684, 1.237, 14.473], [-6.579, -3.824, 14.45], [-12.111, -3.736, 16.117], [-4.625, 1.346, 15.854], [-4.517, -3.715, 15.994], [-10.146, -1.173, 16.138], [-10.126, -6.196, 16.09], [-2.599, -1.108, 16.424], [-7.426, -5.105, 16.564], [-0.069, 0.046, 16.642], [-7.417, -0.056, 16.73], [-7.333, -2.592, 16.592], [-7.384, -7.608, 16.655], [-7.185, 2.519, 16.72], [-5.11, -6.108, 16.924], [-12.54, -6.188, 16.912], [-5.096, -1.178, 16.862], [-9.654, -3.679, 16.907], [-2.364, 1.501, 16.885], [-9.556, 1.434, 16.995], [-13.996, -1.403, 19.111], [-8.939, -1.669, 18.683], [-18.565, -7.204, 18.802], [-13.137, -6.968, 19.181], [-13.204, 1.129, 18.47], [-15.031, -9.281, 19.191], [-16.568, -4.382, 19.098], [-11.111, -5.041, 18.729], [-11.425, -2.489, 18.521], [-6.438, -1.528, 19.047], [-15.856, -6.766, 18.925], [-9.267, -6.939, 18.638], [-8.409, -4.335, 19.226], [-10.697, 0.262, 19.079], [-12.009, -9.511, 18.869], [-13.756, -4.239, 19.085], [-9.792, -5.248, 21.462], [-11.654, -0.166, 21.582], [-13.49, -10.296, 21.386], [-15.321, -5.186, 21.398], [-7.889, -2.655, 21.416], [-17.232, -7.856, 21.212], [-11.664, -7.883, 21.369], [-13.47, -2.733, 21.481], [-6.965, -5.222, 21.449], [-8.877, -0.176, 21.361], [-10.7, -10.402, 21.314], [-12.538, -5.288, 21.37], [-10.673, -2.699, 21.246], [-5.124, -2.704, 21.293], [-14.477, -7.754, 21.477], [-8.815, -7.742, 21.363], [-6.611, -3.599, 23.751], [-15.9, -8.699, 23.751], [-10.327, -8.699, 23.751], [-12.185, -3.599, 23.751], [-8.469, -6.149, 23.751], [-10.327, -1.049, 23.751], [-12.185, -11.249, 23.751], [-14.042, -6.149, 23.751], [-9.398, -3.599, 23.751], [-11.256, 1.502, 23.751], [-13.114, -8.699, 23.751], [-14.972, -3.599, 23.751], [-13.114, -1.049, 23.751], [-7.54, -1.049, 23.751], [-16.83, -6.149, 23.751], [-11.256, -6.149, 23.751], [-14.662, -1.899, 26.107], [-9.088, -1.899, 26.107], [-18.378, -6.999, 26.107], [-12.804, -6.999, 26.107], [-12.804, 0.652, 26.107], [-14.662, -9.549, 26.107], [-16.52, -4.449, 26.107], [-10.946, -4.449, 26.107], [-11.875, -1.899, 26.107], [-6.301, -1.899, 26.107], [-15.591, -6.999, 26.107], [-10.017, -6.999, 26.107], [-8.159, -4.449, 26.107], [-10.017, 0.652, 26.107], [-11.875, -9.549, 26.107], [-13.733, -4.449, 26.107]]}, "run_times": ["search of a film's placings with PET-MAD (160 atoms): 211 s on 16 vCPUs (AMD EPYC).", "r²SCAN+rVV10 relaxation of a slab, 5 runs (64 to 160 atoms): 73 to 708 s each on 16 vCPUs (AMD EPYC, Intel Xeon)."]}